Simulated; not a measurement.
{"formula": "Cd2ZnO3", "space_group": "Imm2", "property": "surface energy and band edges", "of": {"face": "(0 1 0)", "termination": "Cd, with O at 0.09 Å beneath it as cut"}, "method": {"name": "r²SCAN on a slab, with HSE06 for the band edges that are marked so", "program": "dft", "known_error": "In our tests on ten faces, ionisation energies were on average 0.4 eV off in HSE06 and 0.8 in r²SCAN, and up to 1.1 and 1.7 too low (MgO), and seven faces' affinities 0.3 and 0.4 eV off on average, and up to 0.9 and 1.2; the surface energy is untested."}, "notes": ["The band edges are the crystal's own, and leave out the face's states in the gap.", "The cut breaks 11.9 Cd–O (2.19 Å) bonds per nm², for the two new faces together.", "The slab is bare and stoichiometric. A learned potential (PET-OMat) chose its cut and starting positions, from which r²SCAN relaxed it, with its middle held. A reconstruction may have been missed.", "The remaining notes are on the crystal's structure and ground state.", "The gap of an oxide of Zn, Cd, In or tetravalent Sn in r²SCAN is often half the real one."], "values": {"surface_energy_J_per_m2": 1.02, "ionisation_energy_eV": 5.7, "electron_affinity_eV": 5.48, "ionisation_energy_hse06_eV": 6.4, "electron_affinity_hse06_eV": 5.14, "gap_at_face_eV": 0.04, "filled_surface_states_above_valence_top_eV": 0.19, "tensile_surface_stress_averaged_over_directions_N_per_m": -0.3, "outer_atoms_move_out_from_slab_middle_A": {"Cd": -0.22}}, "structure": {"cell": {"a": 3.42, "b": 10.414, "c": 4.924}, "sites": [["Cd", "4d", 0, 0.3369, 0], ["Zn", "2a", 0, 0, 0.0044], ["O", "2b", 0, 0.5, 0.7157], ["O", "4d", 0, 0.1548, 0.7773]], "relaxed_in": "r²SCAN", "starting_structure": "a calculated one from the Alexandria database", "slab": {"atoms": 24, "thickness_A": 20.8, "surface_cell": {"a": 3.42, "b": 4.92, "gamma": 90.0}}}, "ground_state": {"method": "r²SCAN", "program": "dft", "energy_above_hull_meV_per_atom": 77, "magnetic_order": "none"}, "run_times": {"this_property": ["The learned potential PET-OMat, first guess at the structure, which DFT may not use (6 atoms): 13 s on 4 vCPUs (Intel Xeon).", "The learned potential PET-OMat, screening and relaxations of candidate slabs, 4 runs (at most 128 atoms): from 30 s (1 face) to 6.1 min (14 faces) on 16 vCPUs, summing to 9.5 min.", "r²SCAN relaxation in a fixed cell (36 atoms, 15 k-points, cell with vacuum, 4 steps): 1.9 min on 4 vCPUs (Intel Xeon 6975P-C).", "r²SCAN relaxation in a fixed cell, 7 runs (cell with vacuum): from 12 s (18 atoms, 35 k-points, 3 steps) to 2.7 min (84 atoms, 12 k-points, 5 steps) on 16 vCPUs (AMD EPYC), summing to 9.0 min.", "r²SCAN single point, 10 runs: from 10 s (6 atoms, 360 k-points) to 2.1 min (24 atoms, 54 k-points, cell with vacuum) on 4 vCPUs, summing to 10 min.", "r²SCAN single point, 11 runs: from 29 s (60 atoms, 6 k-points, cell with vacuum) to 5.2 min (84 atoms, 54 k-points, cell with vacuum) on 16 vCPUs, summing to 19 min.", "r²SCAN single point with band energies, 4 runs (cell with vacuum): from 37 s (24 atoms, 54 k-points, bands at 37 k-points) to 3.9 min (84 atoms, 20 k-points, bands at 17 k-points) on 16 vCPUs (AMD EPYC), summing to 8.3 min.", "r²SCAN single point with band energies (6 atoms, 243 k-points, bands at 1 k-point): 16 s on 4 vCPUs (AMD EPYC).", "HSE06 single point (6 atoms, 243 k-points): 19 s on 16 vCPUs (AMD EPYC).", "HSE06 single point, 3 runs (cell with vacuum): from 2.3 min (18 atoms, 20 k-points) to 36 min (60 atoms, 6 k-points) on 16 vCPUs (AMD EPYC), summing to 54 min.", "HSE06 single point, unfinished (60 atoms, 8 k-points, cell with vacuum): 5.0 h on 16 vCPUs (AMD EPYC).", "Together these used 108 vCPU-hours.", "These runs were for 5 cuts of its faces together."]}}